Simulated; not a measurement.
{"formula": "Sr6RhGa2", "space_group": "P-62m", "property": "relaxed structure and formation energy", "method": {"name": "r²SCAN", "program": "dft", "known_error": "On alloys and other crystals with few anions or none in our tests, it missed measured formation enthalpies by 0.05 eV per atom and volumes by 1.5% on average. Its competing phases and elements may have used any of our builds. Put on one zero, their energies agreed within 0.13 meV per atom in nine of ten, but about one magnetic run in fifty ended in another state."}, "notes": ["A learned potential took the relaxation's first steps, and DFT finished it. No distortion of lower symmetry was looked for, except any that an order of spins or orbitals brings, so the crystal may be unstable against one.", "The hull is built from a list of measured and predicted phases of these elements, in the same method. Most of those were relaxed by a learned potential and then loosely by DFT, which in a few left the potential's cell as it was.", "In our tests the cohesive energies of 22 transition metals missed by 0.4 eV per atom on average, and a compound carries its elements' errors in proportion.", "The states at the Fermi level are averaged over about 0.1 eV.", "A label such as Sr1 counts that element's sites, in the structure's order.", "The formation energy is relative to fcc Sr (ferromagnetic in r²SCAN, unlike the real metal; the moments lower that metal by about 8 meV per Sr atom), fcc Rh and α-Ga.", "Our list of phases has no other structure of this formula, so none was compared."], "values": {"formation_energy_eV_per_atom": -0.262, "energy_above_hull_meV_per_atom": 85, "cohesive_energy_eV_per_atom": 2.69, "band_gap_eV": 0.0, "states_at_fermi_level_per_eV_per_atom": 0.44, "unenhanced_sommerfeld_coefficient_mJ_per_K2_per_mol_of_atoms": 1.04, "density_g_per_cm3": 4.15, "volume_Å3_per_atom": 34.15, "magnetic_order": "none", "dimensions_of_bonding": 3, "is_polar": false, "nearest_neighbours_Å": {"Sr–Rh": 3.09, "Sr–Ga": 3.47}, "neighbours": {"Sr1": "4 Ga at 3.49 Å, 1 Rh at 3.70 Å and 6 Sr (2 at 3.80 and 4 at 3.91 Å)", "Sr2": "2 Rh at 3.09 Å (92° apart), 2 Ga at 3.47 Å and 8 Sr (2 at 3.73, 2 at 3.80 and 4 at 3.91 Å)", "Rh": "9 Sr (6 at 3.09 and 3 at 3.70 Å)", "Ga": "9 Sr (3 at 3.47 and 6 at 3.49 Å)"}, "lowest_mixture_of_other_formulas": [{"formula": "Sr", "share_of_atoms": 0.429}, {"formula": "SrRhGa", "space_group": "P4/nmm", "share_of_atoms": 0.333, "formation_energy_eV_per_atom": -0.699, "structure_is_from": "OQMD"}, {"formula": "Sr8Ga7", "space_group": "P2_13", "share_of_atoms": 0.238, "formation_energy_eV_per_atom": -0.481, "structure_is_from": "the Materials Project"}], "energy_above_that_mixture_meV_per_atom": 85}, "structure": {"cell": {"a": 8.94, "c": 4.44}, "sites": [["Sr", "3f", 0.414, 0, 0], ["Sr", "3g", 0.7589, 0, 0.5], ["Rh", "1a", 0, 0, 0], ["Ga", "2d", "1/3", "2/3", 0.5]], "relaxed_in": "r²SCAN", "before_relaxation": {"source": "a calculated one from the Alexandria database", "space_group": "P-62m", "cell": {"a": 9.036, "c": 4.418}, "sites": [["Sr", "3f", 0.4114, 0, 0], ["Sr", "3g", 0.7586, 0, 0.5], ["Rh", "1a", 0, 0, 0], ["Ga", "2d", "1/3", "2/3", 0.5]]}}, "notes_on_the_results": {"notes": ["No lower state came from starting with parallel or opposed spins."]}, "run_times": {"relaxation_and_ground_state": ["The learned potential PET-MAD, first guess at the structure, which DFT may not use (9 atoms): 14 s on 4 vCPUs (AMD EPYC).", "r²SCAN single point, 8 runs: from 10 s (9 atoms, 128 k-points, light settings) to 47 s (18 atoms, 4×4×4 k-mesh, spin-polarised, light settings) on 4 vCPUs (AMD EPYC), summing to 3.9 min.", "r²SCAN single point (18 atoms, 64 k-points, spin-polarised, light settings): 30 s on 16 vCPUs (AMD EPYC).", "r²SCAN relaxation (9 atoms, 144 k-points, 5 steps): 27 s on 4 vCPUs (AMD EPYC).", "r²SCAN relaxation (9 atoms, 396 k-points, 4 steps): 14 s on 16 vCPUs (AMD EPYC).", "r²SCAN single point with band energies (9 atoms, 225 k-points, bands at 98 k-points): 15 s on 16 vCPUs (AMD EPYC).", "Together these used 34 vCPU-minutes."]}}